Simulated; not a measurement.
{"formula": "Pd5Pt5In2", "space_group": "C2/m", "property": "orbital make-up of the electronic states", "method": {"name": "r²SCAN, with Löwdin's projections of the states", "program": "our DFT code", "known_error": "In our tests on 61 crystals, our DFT code and VASP agreed within 0.05 eV on a centre and 1 point on a share nine times in ten, but another choice of orbitals often changes a share by 10 to 60% of itself, and typically moves a centre by 0.1 eV, or by 0.3 for an early metal's d and 0.7 for a metal's p."}, "notes": ["Our DFT code projects the states on free atoms' orbitals, made orthogonal by Löwdin's method, and our own script averages over energy, so counts and shares are approximate.", "A shell's centre is the mean energy of the middle 80% of its filled states, over all its element's atoms, and its marks are the means around their 10% and 90% points. Its count includes its share of the bonds, so a formally empty shell has one too.", "Energies are from the Fermi level, and states are counted down to −12 eV, or −17 for In 5s and In 5p. A shell may have gaps between its marks, so its centre is a mean and needn't be a level. Weight in a distant band can pull a mark far out, and the centre too.", "Densities of states are of both spins, and are converged to about 5%, except beside narrow peaks and in dips. Those at the Fermi level are averaged over about 0.1 eV, so beside a steep edge they take in its tail.", "The rest of the states lies in shells that aren't named, such as most elements' outer s, or in no orbital, as between the atoms. Most metals' empty p shells aren't projected on, so their neighbours' counts and shares take in part of that weight.", "These states are calculated without spin–orbit coupling, which would split In 5p and Pt 5d."], "structure": {"cell": {"a": 12.012, "b": 3.968, "c": 8.904, "beta": 117.27}, "sites": [["Pd", "2a", 0, 0, 0], ["Pd", "4i", 0.0842, 0, 0.749], ["Pd", "4i", 0.1663, 0, 0.5012], ["Pt", "2d", 0, 0.5, 0.5], ["Pt", "4i", 0.2511, 0, 0.2491], ["Pt", "4i", 0.3316, 0, 0.0005], ["In", "4i", 0.4162, 0, 0.7493]], "relaxed_in": "r²SCAN", "starting_structure": "a calculated one from the Alexandria database"}, "values": {"filled_shells": {"Pd 4d": {"electrons_per_atom": 9.3, "centre_eV": -2.71, "lower_mark_eV": -4.9, "upper_mark_eV": -0.7}, "Pt 5d": {"electrons_per_atom": 9.0, "centre_eV": -2.96, "lower_mark_eV": -5.2, "upper_mark_eV": -0.6}, "In 5s": {"electrons_per_atom": 1.1, "centre_eV": -6.69, "lower_mark_eV": -8.5, "upper_mark_eV": -2.1}, "In 5p": {"electrons_per_atom": 2.0, "centre_eV": -4.08, "lower_mark_eV": -6.6, "upper_mark_eV": -1.3}}, "states_at_the_fermi_level_per_eV_per_atom": 0.84, "mean_states_per_eV_per_atom_in_ranges_from_the_fermi_level": {"−1.5 to 0 eV": 1.33, "−0.3 to 0 eV": 1.1, "0 to 0.3 eV": 0.68, "0 to 1.5 eV": 0.37}, "shares_at_the_fermi_level_percent": {"Pt 5d": 51, "Pd 4d": 37, "In 5p": 3, "In 5s": 2, "the rest": 8}, "states_at_the_fermi_level_per_eV_per_atom_of_its_element": {"Pd 4d": 0.74, "Pt 5d": 1.03, "In 5s": 0.081, "In 5p": 0.16}}, "ground_state": {"method": "r²SCAN", "program": "our DFT code", "energy_above_hull_meV_per_atom": 21, "magnetic_order": "none"}, "notes_on_the_results": {"notes": ["Within 1.5 eV of the Fermi level the density of states, per eV and atom and averaged over about 0.1 eV, is highest (1.57) at −1.30 eV. Within 1.5 eV of the Fermi level it is lowest (0.25) at +1.40 eV."]}, "run_times": {"this_property": ["Our DFT code, r²SCAN single point with density of states (12 atoms, 10×10×10 k-mesh, 18×18×18 k-mesh for the density of states): 3.2 min on 16 vCPUs (AMD EPYC)."]}}